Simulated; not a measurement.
{"formula": "Cu3Au", "space_group": "Pm-3m", "property": "core-level shift in X-ray photoemission", "of": {"line": "Au 4f", "reference": "gold, in space group 225"}, "method": {"name": "r²SCAN without spin–orbit coupling, with a core electron lifted to the Fermi level on one atom in a supercell of 64 atoms, and the valence electrons relaxed (ΔSCF). Our own script subtracts the reference crystal's result", "program": "VASP 6.6.1", "known_error": "In our tests on 43 lines of metals it missed the measured shifts by 0.3 eV on average, and Pd's and Pt's in intermetallics were about 0.6 too high."}, "notes": ["A positive shift is a higher binding energy than the reference's. The initial-state part is from the level's depth in the ground state, and the screening part is positive where the hole is screened less well than in the reference. Satellites, vibrations and surfaces are left out.", "The level's depth is from the crystal's own cell, and the screening part from two runs of the supercell with the same settings, with the hole and without. There the hole's atom is a species of its own, and the others may have softer PAW files.", "The reference was calculated at its measured structure."], "structure": {"cell": {"a": 3.734}, "sites": [["Cu", "3c", 0, 0.5, 0.5], ["Au", "1a", 0, 0, 0]], "relaxed_in": "r²SCAN", "starting_structure": "a measured one from the Crystallography Open Database"}, "values": {"binding_energy_from_the_fermi_level_eV": 84.61, "binding_energy_shift_eV": 0.61, "initial_state_part_eV": 0.71, "screening_part_eV": -0.1, "counted_from": "the Fermi level", "reference_counted_from": "the Fermi level"}, "ground_state": {"method": "r²SCAN", "program": "our DFT code", "energy_above_hull_meV_per_atom": 0, "magnetic_order": "none"}, "run_times": {"this_property": ["VASP, r²SCAN ground state with its core levels, 2 runs: 14 s (1 atom, 23×23×23 k-mesh) and 40 s (4 atoms, 4,394 k-points) on 16 vCPUs (AMD EPYC).", "VASP, r²SCAN ΔSCF core-level binding energy from a ground state and a core-hole run, 2 runs: 2.1 min (27 atoms, 4×4×4 k-mesh) and 9.9 min (64 atoms, 3×3×3 k-mesh) on 16 vCPUs (AMD EPYC).", "Together these used 3.4 vCPU-hours.", "Its runs, timed or not, include those on its reference."]}}